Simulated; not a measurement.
{"formula": "Mg2AgAu", "space_group": "Fm-3m", "property": "relaxed structure and formation energy", "method": {"name": "r²SCAN", "program": "dft", "known_error": "On alloys and other crystals with few anions or none in our tests, it missed measured formation enthalpies by 0.05 eV per atom and volumes by 1.5% on average. Its competing phases and elements may have used one too. Put on one zero, their energies agreed within 0.13 meV per atom in nine of ten, but about one magnetic run in fifty ended in another state."}, "notes": ["A learned potential took the relaxation's first steps, and DFT finished it. No distortion of lower symmetry was looked for, except any that an order of spins or orbitals brings, so the crystal may be unstable against one.", "The values with spin–orbit coupling rest on a further run, with no atom moved. All the others leave it out.", "The hull is built from a list of measured and predicted phases of these elements, in the same method. Most of those were relaxed by a learned potential and then loosely by DFT, which in a few left the potential's cell as it was.", "In our tests the cohesive energies of 22 transition metals missed by 0.4 eV per atom on average, and a compound carries its elements' errors in proportion.", "The states at the Fermi level are averaged over about 0.1 eV.", "The formation energy is relative to hcp Mg, fcc Ag and fcc Au.", "Our list of phases has no other structure of this formula, so none was compared.", "The relaxed crystal is itself among the listed phases, one from the Materials Project."], "structure": {"cell": {"a": 6.561}, "sites": [["Mg", "8c", 0.25, 0.25, 0.25], ["Ag", "4a", 0, 0, 0], ["Au", "4b", 0.5, 0.5, 0.5]], "relaxed_in": "r²SCAN", "before_relaxation": {"source": "a calculated one from the Open Quantum Materials Database", "space_group": "Fm-3m", "cell": {"a": 6.606}, "sites": [["Mg", "8c", 0.25, 0.25, 0.25], ["Ag", "4a", 0, 0, 0], ["Au", "4b", 0.5, 0.5, 0.5]]}}, "values": {"formation_energy_eV_per_atom": -0.433, "energy_above_hull_meV_per_atom": 0, "cohesive_energy_eV_per_atom": 2.86, "band_gap_eV": 0.0, "states_at_fermi_level_per_eV_per_atom": 0.26, "unenhanced_sommerfeld_coefficient_mJ_per_K2_per_mol_of_atoms": 0.61, "density_g_per_cm3": 8.31, "volume_Å3_per_atom": 17.65, "magnetic_order": "none", "formation_energy_with_spin_orbit_eV_per_atom": -0.441, "band_gap_with_spin_orbit_eV": 0.0, "states_at_fermi_level_with_spin_orbit_per_eV_per_atom": 0.26, "dimensions_of_bonding": 3, "is_polar": false, "nearest_neighbours_Å": {"Mg–Ag": 2.84, "Mg–Au": 2.84}, "neighbours": {"Mg": "4 Au at 2.84 Å, 4 Ag at 2.84 Å and 6 Mg at 3.28 Å", "Ag": "8 Mg at 2.84 Å and 6 Au at 3.28 Å", "Au": "8 Mg at 2.84 Å and 6 Ag at 3.28 Å"}, "lowest_mixture_of_other_formulas": [{"formula": "Mg3AgAu2", "space_group": "P-3m1", "share_of_atoms": 0.5, "formation_energy_eV_per_atom": -0.493, "structure_is_from": "Alexandria"}, {"formula": "Mg3Ag2Au", "space_group": "P-3m1", "share_of_atoms": 0.5, "formation_energy_eV_per_atom": -0.359, "structure_is_from": "Alexandria"}], "energy_above_that_mixture_meV_per_atom": -7}, "notes_on_the_results": {"notes": ["No lower state came from starting with parallel spins."]}, "run_times": {"relaxation_and_ground_state": ["The learned potential PET-MAD, first guess at the structure, which DFT may not use (4 atoms): 16 s on 4 vCPUs (AMD EPYC).", "r²SCAN single point, 4 runs (4 atoms): from 5 s (5×5×5 k-mesh, spin-polarised) to 6 s (432 k-points, spin-polarised, light settings) on 4 vCPUs (AMD EPYC), summing to 22 s.", "r²SCAN relaxation, 2 runs (4 atoms, 4 steps): 11 s (8×8×8 k-mesh) and 12 s (14×14×14 k-mesh) on 4 vCPUs (AMD EPYC).", "r²SCAN single point with band energies (4 atoms, 9×9×9 k-mesh, bands at 108 k-points): 9 s on 4 vCPUs (AMD EPYC).", "r²SCAN single point with density of states (4 atoms, 2,000 k-points): 12 s on 4 vCPUs (AMD EPYC).", "r²SCAN+SOC single point with density of states (4 atoms, 2,000 k-points): 10 s on 16 vCPUs (AMD EPYC).", "Together these used 8.1 vCPU-minutes."]}}